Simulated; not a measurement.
{"material": "P6₃/mmc NiAs(10-10) on Pm-3m TbZn(110)", "family": "joints between two conductors", "design": {"substrate": "TbZn", "film": "NiAs", "fit": 1}, "method": "One abrupt interface between two stoichiometric slabs in vacuum, at 0 K, with the film strained to the substrate. Indices are on the axes of each space group's standard setting. Each crystal was relaxed beforehand in r²SCAN+rVV10 in VASP. The learned potential PET-MAD ranked its faces and endings, and with D3 chose the arrangement, and but for magnetic metals and some other magnets set the film's thinning and inner displacements and each slab's far face, which DFT holds as they are. r²SCAN+rVV10 in our DFT code (PAW, 480 eV, dipole correction) relaxed up to 6 Å on each side of the interface, and the same atoms of each slab alone, for up to three pairs of endings. The values are those of the pair with the highest work of separation less the cost of its two cuts, which is the potential's less what the bare slabs gain in DFT.", "check_against_measurements": {"summary": "The works were compared with published values for 30 pairs. The 6 pairs of solid elements, whose values rest on estimated surface energies, were 0.27 J/m² off (root mean square), but the 24 of a metal on a carbide, nitride or boride, mostly measured as liquid drops and then raised by 28% (the median by which the solid metals' calculated surface energies exceed their liquids' measured surface tensions), were 1.3 J/m² too high on average, and their differences hardly beat predicting none (1.15 against 1.26 J/m²). The work functions of 41 faces, nearly all of elements, were 0.31 eV off, and 0.11 eV too low on average. Works between other compounds, and the distance, are unchecked. About a fifth of the library was added after this comparison: most of its magnets, ordered alloys and semimetals, every crystal of over 24 atoms, and those with Pr, Nd or a noble gas.", "properties": {"work of separation": {"bar": "missed, with an error in a change of 1.18 J/m², against a bar of 0.45 and 1.44 for predicting no change", "least_change_taken_as_resolved": "1.45 J/m²"}, "contact potential": {"bar": "missed, with an error in a change of 0.41 eV, against a bar of 0.30 and 0.82 for predicting no change", "least_change_taken_as_resolved": "0.45 eV"}}}, "known_limit": "Where our DFT code holds a lanthanide's 4f shell in the core, it uses pslibrary's PAW files with an added f projector. That projector was set by agreement with VASP, so a repeat in VASP isn't wholly independent.", "warnings": ["The 4f electrons of Tb are held in the core, as for a trivalent atom, by pslibrary's PAW files with an added f projector that was set by agreement with VASP.", "Nothing tests how far the two crystals would react in time, or whether this interface could be grown. Other faces, endings or oxygen contents can give very different values."], "substrate": {"formula": "TbZn", "space_group": "Pm-3m", "lattice_lengths_A": [3.546, 3.546, 3.546], "face": "(110)", "cells_in_the_ending": 1, "outer_planes_before_relaxing": "TbZn, TbZn at 2.5 Å", "on_the_relaxed_bare_face": "each element's outermost atom lies at a depth of 0.0 Å for Tb and 0.0 Å for Zn", "bare_work_function_eV": 3.72}, "film": {"formula": "NiAs", "space_group": "P6_3/mmc", "lattice_lengths_A": [3.593, 3.593, 4.999], "face": "(10-10)", "cells_in_the_ending": 1, "outer_planes_before_relaxing": "As, Ni₂ at 1.0 Å, As at 2.1 Å", "on_the_relaxed_bare_face": "each element's outermost atom lies at a depth of 0.0 Å for As and 1.1 Å for Ni", "note": "The lattice lengths are the unstrained crystal's, and the bare levels the strained film's.", "bare_work_function_eV": 5.09}, "fit": "1 cell of NiAs(10-10) on 1 of TbZn(110), with [1-210] along [001], in 17.8 Å² and 26 atoms; the film is strained by +0.3% and −1.3% in the plane and +0.6% along its normal", "values": {"work_of_separation_J_per_m2": 3.17, "shortest_distance_across_A": 2.56, "contact_potential_eV": 1.37}, "standard_errors": {}, "definitions": {"work_of_separation_J_per_m2": "The energy to part the interface into two relaxed slabs, with the film still strained.", "shortest_distance_across_A": "The shortest distance between an atom of the substrate and one of the film.", "contact_potential_eV": "The film's work function less the substrate's, on the bare faces that join."}, "search": ["the learned potential PET-MAD, with D3's dispersion, relaxed 32 placings, and has a work of separation of 3.33 J/m² for this one", "TbZn ends, before relaxing and in one cell of its face, in TbZn, TbZn at 2.5 Å", "NiAs ends, before relaxing and in one cell of its face, in As, Ni₂ at 1.0 Å, As at 2.1 Å", "the potential has no spin, and was given Y in place of Tb"], "other_endings": [], "bonding": "shortest distance across 2.56 Å (As–Zn, the film's atom first); contacts within 1.17 times their covalent radii and 0.7 Å of both atoms' shortest: As–Zn 11.2 per nm² at 2.56 Å, As–Tb 16.9 per nm² at 2.83–3.30 Å, Ni–Tb 22.5 per nm² at 3.12–3.13 Å", "structure": {"cell_A": [[3.546, 0.0, 0.0], [0.0, 5.015, 0.0], [0.0, 0.0, 35.84]], "symbols": "Tb Zn Tb Zn Tb Zn Tb Zn Tb Zn As Ni Ni As As Ni Ni As As Ni Ni As As Ni Ni As", "substrate_atoms": 10, "positions_from_the_learned_potential_A": [[3.54, 5.01, 6.56], [1.77, 2.5, 6.62], [0.0, 2.5, 9.07], [1.78, 5.01, 9.01], [0.0, 0.0, 11.56], [1.77, 2.51, 11.56], [0.0, 2.51, 13.97], [1.78, 5.01, 14.24], [0.0, 0.05, 16.79], [1.78, 2.58, 16.25], [1.77, 0.05, 29.28], [3.54, 1.27, 28.21], [3.54, 3.86, 28.2], [1.77, 2.56, 27.39], [3.54, 0.06, 26.22], [1.77, 1.32, 25.23], [1.77, 3.81, 25.23], [3.54, 2.57, 24.19], [1.77, 0.06, 23.17], [3.54, 1.31, 22.13], [3.54, 3.82, 22.13], [1.77, 2.56, 21.09], [3.54, 0.05, 20.06], [1.77, 1.28, 19.04], [1.77, 3.84, 19.02], [3.55, 2.55, 18.06]], "relaxed_positions_A": [[3.54, 5.01, 6.56], [1.77, 2.5, 6.62], [0.0, 2.5, 9.07], [1.78, 5.01, 9.01], [0.0, 0.0, 11.56], [1.77, 2.51, 11.56], [-0.0, 2.51, 13.94], [1.77, 5.01, 14.23], [-0.0, 0.05, 16.78], [1.77, 2.57, 16.24], [1.77, 0.05, 29.32], [3.54, 1.26, 28.24], [3.54, 3.85, 28.24], [1.77, 2.56, 27.42], [3.54, 0.05, 26.25], [1.77, 1.32, 25.27], [1.77, 3.81, 25.27], [3.54, 2.56, 24.22], [1.77, 0.05, 23.2], [3.54, 1.31, 22.14], [3.54, 3.81, 22.14], [1.77, 2.56, 21.1], [3.55, 0.05, 20.08], [1.77, 1.27, 19.06], [1.77, 3.84, 19.04], [3.55, 2.56, 18.09]], "largest_force_eV_per_A": 0.03}, "run_times": ["structure search with the learned potential PET-MAD and D3 (26 atoms): 85 s on 16 vCPUs (Intel Xeon).", "r²SCAN+rVV10 relaxation of a slab in our DFT code, 3 runs (10 to 26 atoms): 39 to 52 s each on 16 vCPUs (Intel Xeon).", "r²SCAN+rVV10 single point of a slab in our DFT code, 3 runs (10 to 26 atoms): 18 to 43 s each on 16 vCPUs (AMD EPYC, Intel Xeon)."]}